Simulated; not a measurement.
{"material": "YRh on 3C-SiC(001)", "family": "contacts to silicon carbide", "design": {"semiconductor": "3C-SiC", "face": "(001)", "contact": "YRh"}, "name": "YRh on 3C-SiC(001)", "semiconductor": "3C-SiC", "semiconductor_face": "(001)", "contact": "YRh", "contact_structure": "relaxed from COD 2310893", "contact_space_group": "Pm-3m", "spin": "none, so any magnetic order is left out", "terminating_element": null, "segregated_element": null, "method": "Periodic cells of alternating semiconductor and contact, each with two interfaces and its own orientation of the contact, which takes the strain. The learned potential PET-MAD chose each cell's endings and arrangement. Our DFT code then relaxed all but the semiconductor's middle in r²SCAN (PAW, 480 eV). A barrier joins r²SCAN's Fermi level to the bulk's HSE06 band edges through the electrostatic potential in that middle, with spin–orbit coupling in the valence edge. It and the interface energy are means of the cell's two interfaces. The interface energy is against the bulk semiconductor and the strained contact, whose strain energy is the learned potential's, at the chemical potentials given, which are in the middle of any range that is left free, and against the pure element for any added atoms. That with no reservoir has each cell at the potentials that favour it least, of those that the two crystals allow. A relaxation has settled once its forces are under 0.12 eV/Å and the next step promises under 0.03 eV, or once they are under 0.35 eV/Å and two steps have gained under 0.03 eV.", "check_against_measurements": {"summary": "This method failed its comparison with measurements on such contacts. Against 8 published barriers of cleanly laid or reacted contacts on bare 6H-SiC, it was 0.39 eV off (root mean square), and 0.18 eV too high on average. Seven more, on oxygen-covered 3C-SiC, were 0.71 eV too low. Over all 15, the difference between two contacts was 0.51 eV off, which is worse than the 0.41 eV of predicting none, and had the right sign in only 12 of 23 pairs that differ by 0.2 eV or more. Most compounds, and interface energies, are unchecked. The calculated gaps are 0.11 to 0.14 eV under the measured ones in Hara's thesis (Kyoto University). So these values are this method's, and aren't known to be a real contact's.", "properties": {}}, "notes": ["with one cell, the barrier is that of the arrangement found, and another search could give a different one", "every interface is clean and at 0 K; the search lets the outer 3 to 4 Å of each crystal mix, which for a reactive metal can take up most or all of the contact, as that may be only 11 Å thick", "the search is short and can miss the lowest arrangement, and the barriers have no image lowering or band bending", "the k-mesh is shifted to leave out the zone's centre, so states at a band's very edge aren't sampled; a negative barrier means that the Fermi level lies in the band, and its size is rough", "VASP supplied the band edges' small steps from the k-mesh to the true extrema, and the spin–orbit shift"], "electron_barrier_eV": 0.77, "hole_barrier_eV": 1.45, "hse06_band_gap_eV": 2.22, "interface_energy_J_per_m2": 1.55, "interface_energy_with_no_reservoir_J_per_m2": 2.15, "values_are": "means over the cells", "cells_without_a_result": 0, "barrier_standard_error_eV": 0.27, "barrier_standard_error_is": "from the 0.27 eV by which such a contact's cells usually scatter", "chemical_potentials_against_the_elements_eV": {"Si": -0.36, "C": -0.36, "Y": -0.89, "Rh": -0.89}, "cells": [{"contact_face": "(100)", "contact_strains_percent": [0.8, 0.8], "area_angstrom2": 47.4, "formula": "C45Rh18Si50Y16", "electron_barrier_eV": 0.77, "hole_barrier_eV": 1.45, "interface_energy_J_per_m2": 1.55, "rough_electron_barriers_at_the_semiconductors_upper_and_lower_faces_from_the_field_in_its_middle_eV": [0.56, 0.99], "k_mesh": [4, 4, 1], "largest_force_eV_per_angstrom": 0.032, "relaxation_settled": true, "thickest_mixed_layer_angstrom": 0.0, "contact_atoms": 34, "contact_atoms_over_3.6_angstrom_from_the_semiconductors": 20, "structure_from_the_learned_potential": {"lattice_angstrom": [[3.079, 6.157, 0.0], [-6.157, 3.079, 0.0], [-3.075, -1.555, 35.912]], "species": ["Y", "Y", "Y", "Y", "Rh", "Rh", "Si", "Si", "Si", "Si", "Si", "C", "C", "C", "C", "C", "Si", "Si", "Si", "Si", "Si", "C", "C", "C", "C", "C", "Si", "Si", "Si", "Si", "Si", "C", "C", "C", "C", "C", "Si", "Si", "Si", "Si", "Si", "C", "C", "C", "C", "C", "Si", "Si", "Si", "Si", "Si", "C", "C", "C", "C", "C", "Si", "Si", "Si", "Si", "Si", "C", "C", "C", "C", "C", "Si", "Si", "Si", "Si", "Si", "C", "C", "C", "C", "C", "Si", "Si", "Si", "Si", "Si", "C", "C", "C", "C", "C", "Si", "Si", "Si", "Si", "Si", "C", "C", "C", "C", "C", "Si", "Si", "Si", "Si", "Si", "Rh", "Rh", "Rh", "Rh", "Y", "Y", "Y", "Y", "Rh", "Rh", "Rh", "Rh", "Y", "Y", "Y", "Y", "Rh", "Rh", "Rh", "Rh", "Y", "Y", "Y", "Y", "Rh", "Rh", "Rh", "Rh"], "cartesian_positions_angstrom": [[-3.692, 7.742, -13.256], [0.615, 1.542, -13.253], [-0.618, 6.216, -13.124], [-2.463, 3.065, -13.123], [0.125, 4.005, -11.952], [-3.207, 5.278, -11.941], [-1.228, 1.55, -10.459], [-1.855, 7.692, -10.454], [-1.538, 4.625, -10.353], [1.695, 4.589, -10.277], [-4.774, 4.653, -10.277], [-1.539, 3.065, -9.288], [-1.54, 6.18, -9.283], [-4.637, 3.052, -9.281], [1.558, 6.193, -9.282], [1.538, 3.082, -9.154], [0.008, 6.191, -8.212], [-3.086, 3.053, -8.213], [3.078, 6.161, -8.162], [-0.017, 3.094, -8.146], [-3.063, 6.148, -8.145], [-3.079, 1.544, -7.086], [-0.009, 4.65, -7.091], [-3.07, 4.592, -7.09], [-0.006, 1.543, -7.07], [-3.075, 7.699, -7.07], [-4.614, 4.615, -5.995], [1.534, 4.624, -5.994], [-1.539, 4.62, -5.993], [-1.544, 1.54, -5.988], [-1.536, 7.7, -5.989], [-4.616, 3.08, -4.897], [1.539, 3.08, -4.904], [1.537, 6.159, -4.897], [-1.538, 3.081, -4.898], [-1.541, 6.159, -4.899], [0.0, 6.157, -3.81], [-3.079, 3.079, -3.81], [-3.079, 6.157, -3.81], [0.0, 0.0, -3.81], [0.0, 3.079, -3.81], [-3.079, 1.539, -2.721], [-3.079, 4.618, -2.721], [-3.079, 7.696, -2.721], [0.0, 1.539, -2.721], [0.0, 4.618, -2.721], [1.539, 4.618, -1.633], [-1.539, 1.539, -1.633], [-1.539, 4.618, -1.633], [-1.539, 7.696, -1.633], [-4.618, 4.618, -1.633], [1.539, 6.157, -0.544], [-1.539, 3.079, -0.544], [-1.539, 6.157, -0.544], [-4.618, 3.079, -0.544], [1.539, 3.079, -0.544], [-3.079, 6.157, 0.544], [0.0, 0.0, 0.544], [0.0, 3.079, 0.544], [0.0, 6.157, 0.544], [-3.079, 3.079, 0.544], [-3.079, 7.696, 1.633], [0.0, 1.539, 1.633], [0.0, 4.618, 1.633], [-3.079, 1.539, 1.633], [-3.079, 4.618, 1.633], [-1.539, 4.618, 2.721], [-1.539, 7.696, 2.721], [-4.618, 4.618, 2.721], [1.539, 4.618, 2.721], [-1.539, 1.539, 2.721], [-1.539, 6.157, 3.81], [-4.618, 3.079, 3.81], [1.539, 3.079, 3.81], [1.539, 6.157, 3.81], [-1.539, 3.079, 3.81], [-0.001, 3.076, 4.895], [0.001, 6.156, 4.895], [-3.076, 3.084, 4.901], [-3.078, 6.155, 4.909], [-0.001, -0.01, 4.901], [0.005, 1.532, 5.976], [-0.006, 7.698, 5.975], [0.001, 4.616, 5.986], [-3.091, 7.689, 6.012], [-3.066, 4.621, 6.012], [-1.54, 1.536, 7.045], [-4.624, 4.61, 7.076], [-1.532, 7.696, 7.077], [1.509, 4.592, 7.104], [-1.507, 4.636, 7.103], [-1.492, 3.059, 8.136], [1.49, 6.169, 8.136], [-4.618, 3.075, 8.16], [-4.643, 6.102, 8.208], [-1.514, 6.203, 8.21], [3.03, 6.094, 9.195], [-3.029, 3.139, 9.196], [-3.079, 6.155, 9.321], [-0.023, 2.836, 9.407], [0.025, 6.392, 9.41], [1.499, 4.511, 10.48], [-1.493, 4.716, 10.476], [-0.118, 1.03, 11.151], [-2.957, 2.039, 11.152], [-3.858, 4.658, 12.241], [-2.294, 7.645, 12.244], [0.777, 6.058, 12.621], [-0.771, 3.168, 12.622], [-1.607, 5.412, 14.213], [1.612, 3.817, 14.213], [-3.112, 2.313, 14.165], [0.037, 0.756, 14.165], [-0.764, 3.073, 15.916], [-3.846, 4.608, 15.83], [0.775, 6.159, 15.915], [-2.301, 7.702, 15.831], [-1.543, 5.39, 17.576], [1.55, 3.845, 17.576], [-3.08, 2.311, 17.568], [0.01, 0.766, 17.567], [-0.764, 3.071, 19.266], [-3.844, 4.61, 19.282], [0.777, 6.169, 19.267], [-2.301, 7.708, 19.283], [-1.546, 5.377, 20.903], [1.556, 3.867, 20.902], [-3.08, 2.289, 20.977], [0.006, 0.799, 20.98]]}, "structure_relaxed_in_r2scan": {"lattice_angstrom": [[3.079, 6.157, 0.0], [-6.157, 3.079, 0.0], [-3.077, -1.546, 35.91]], "species": ["Y", "Y", "Y", "Y", "Rh", "Rh", "Si", "Si", "Si", "Si", "Si", "C", "C", "C", "C", "C", "Si", "Si", "Si", "Si", "Si", "C", "C", "C", "C", "C", "Si", "Si", "Si", "Si", "Si", "C", "C", "C", "C", "C", "Si", "Si", "Si", "Si", "Si", "C", "C", "C", "C", "C", "Si", "Si", "Si", "Si", "Si", "C", "C", "C", "C", "C", "Si", "Si", "Si", "Si", "Si", "C", "C", "C", "C", "C", "Si", "Si", "Si", "Si", "Si", "C", "C", "C", "C", "C", "Si", "Si", "Si", "Si", "Si", "C", "C", "C", "C", "C", "Si", "Si", "Si", "Si", "Si", "C", "C", "C", "C", "C", "Si", "Si", "Si", "Si", "Si", "Rh", "Rh", "Rh", "Rh", "Y", "Y", "Y", "Y", "Rh", "Rh", "Rh", "Rh", "Y", "Y", "Y", "Y", "Rh", "Rh", "Rh", "Rh", "Y", "Y", "Y", "Y", "Rh", "Rh", "Rh", "Rh"], "cartesian_positions_angstrom": [[-3.693, 7.727, -13.218], [0.619, 1.522, -13.22], [-0.652, 6.234, -13.126], [-2.422, 3.016, -13.129], [0.107, 4.027, -11.986], [-3.184, 5.219, -11.983], [-1.269, 1.536, -10.452], [-1.811, 7.7, -10.451], [-1.539, 4.618, -10.339], [1.64, 4.589, -10.263], [-4.718, 4.647, -10.264], [-1.532, 3.061, -9.282], [-1.547, 6.174, -9.282], [-4.634, 3.051, -9.269], [1.555, 6.185, -9.269], [1.539, 3.079, -9.147], [0.004, 6.191, -8.2], [-3.083, 3.045, -8.2], [3.079, 6.158, -8.156], [-0.014, 3.093, -8.139], [-3.064, 6.143, -8.139], [-3.078, 1.54, -7.077], [-0.008, 4.646, -7.084], [-3.07, 4.59, -7.084], [-0.006, 1.541, -7.067], [-3.073, 7.695, -7.067], [-4.615, 4.613, -5.992], [1.536, 4.622, -5.992], [-1.539, 4.618, -5.99], [-1.542, 1.539, -5.986], [-1.536, 7.698, -5.986], [-4.616, 3.078, -4.895], [1.539, 3.078, -4.902], [1.538, 6.158, -4.895], [-1.537, 3.08, -4.896], [-1.541, 6.157, -4.896], [0.0, 6.157, -3.81], [-3.079, 3.079, -3.81], [-3.079, 6.157, -3.81], [0.0, 0.0, -3.81], [0.0, 3.079, -3.81], [-3.079, 1.539, -2.721], [-3.079, 4.618, -2.721], [-3.079, 7.696, -2.721], [0.0, 1.539, -2.721], [0.0, 4.618, -2.721], [1.539, 4.618, -1.633], [-1.539, 1.539, -1.633], [-1.539, 4.618, -1.633], [-1.539, 7.696, -1.633], [-4.618, 4.618, -1.633], [1.539, 6.157, -0.544], [-1.539, 3.079, -0.544], [-1.539, 6.157, -0.544], [-4.618, 3.079, -0.544], [1.539, 3.079, -0.544], [-3.079, 6.157, 0.544], [0.0, 0.0, 0.544], [0.0, 3.079, 0.544], [0.0, 6.157, 0.544], [-3.079, 3.079, 0.544], [-3.079, 7.696, 1.633], [0.0, 1.539, 1.633], [0.0, 4.618, 1.633], [-3.079, 1.539, 1.633], [-3.079, 4.618, 1.633], [-1.539, 4.618, 2.721], [-1.539, 7.696, 2.721], [-4.618, 4.618, 2.721], [1.539, 4.618, 2.721], [-1.539, 1.539, 2.721], [-1.539, 6.157, 3.81], [-4.618, 3.079, 3.81], [1.539, 3.079, 3.81], [1.539, 6.157, 3.81], [-1.539, 3.079, 3.81], [-0.001, 3.08, 4.893], [0.001, 6.155, 4.893], [-3.078, 3.086, 4.897], [-3.078, 6.157, 4.906], [-0.0, -0.007, 4.897], [0.008, 1.537, 5.969], [-0.008, 7.699, 5.969], [0.0, 4.618, 5.983], [-3.091, 7.693, 6.006], [-3.066, 4.621, 6.006], [-1.539, 1.539, 7.031], [-4.624, 4.614, 7.07], [-1.533, 7.7, 7.07], [1.512, 4.602, 7.096], [-1.512, 4.633, 7.096], [-1.502, 3.058, 8.124], [1.502, 6.178, 8.124], [-4.618, 3.078, 8.155], [-4.638, 6.115, 8.202], [-1.519, 6.199, 8.202], [3.036, 6.117, 9.194], [-3.036, 3.118, 9.195], [-3.078, 6.157, 9.322], [-0.03, 2.856, 9.384], [0.031, 6.379, 9.384], [1.523, 4.522, 10.447], [-1.522, 4.712, 10.447], [-0.129, 1.064, 11.13], [-2.947, 2.013, 11.13], [-3.868, 4.656, 12.307], [-2.286, 7.656, 12.306], [0.79, 6.036, 12.638], [-0.786, 3.198, 12.638], [-1.582, 5.418, 14.266], [1.586, 3.816, 14.266], [-3.097, 2.322, 14.18], [0.023, 0.755, 14.18], [-0.769, 3.073, 15.946], [-3.853, 4.608, 15.854], [0.775, 6.162, 15.946], [-2.299, 7.705, 15.853], [-1.549, 5.393, 17.61], [1.556, 3.842, 17.61], [-3.085, 2.317, 17.601], [0.013, 0.762, 17.601], [-0.769, 3.066, 19.305], [-3.849, 4.606, 19.308], [0.776, 6.17, 19.304], [-2.302, 7.708, 19.307], [-1.541, 5.374, 20.953], [1.548, 3.861, 20.953], [-3.09, 2.274, 21.002], [0.019, 0.805, 21.003]]}}], "notes_on_the_results": {"notes": ["the search could add or remove atoms at the chemical potentials given, as if from a reservoir, and the interface energy includes what that gained; had the two crystals been their only source, with pure elements left over, the same cells would give 2.15 J/m², or less if those elements reacted in turn"]}, "run_times": ["structure search with the learned potential PET-MAD (129 atoms): 797 s on 16 vCPUs (AMD EPYC).", "r²SCAN relaxation in our DFT code (129 atoms): 70 s on 16 vCPUs (AMD EPYC).", "r²SCAN single point in our DFT code (129 atoms): 401 s on 16 vCPUs (Intel Xeon)."]}